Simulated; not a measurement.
{"formula": "TiNbNi", "space_group": "Ima2", "property": "Bader charges", "method": {"name": "r²SCAN, with Bader's analysis of the density", "program": "our DFT code", "known_error": "In our tests on over 100 crystals, our DFT code's and VASP's mean charges of an element differed by 0.01 e in the median, and by about 0.3 e at most, in perchlorates, where our DFT code's match a calculation with all the electrons."}, "notes": ["A Bader charge is not an oxidation state: in a salt it's usually smaller, and in an alloy it also counts how the atoms share the space.", "Our own script averages the atoms' charges, and gives any maximum of the density on a bond between two like atoms of a non-metal or metalloid to those atoms.", "Electrons between the atoms, as in an electride, count as an atom's unless the density has a maximum there."], "structure": {"cell": {"a": 4.856, "b": 6.092, "c": 6.106}, "sites": [["Ti", "4b", 0.25, 0.1598, 0], ["Nb", "4b", 0.25, 0.6557, 0.1836], ["Ni", "4a", 0, 0, 0.3377]], "relaxed_in": "r²SCAN", "starting_structure": "a calculated one from the Alexandria database"}, "values": {"mean_charges_e": {"Ti": 1.12, "Nb": 0.18, "Ni": -1.31}, "mean_basin_volumes_Å3": {"Ti": 11.3, "Nb": 18.3, "Ni": 15.5}}, "ground_state": {"method": "r²SCAN", "program": "our DFT code", "energy_above_hull_meV_per_atom": 36, "magnetic_order": "none"}, "notes_on_the_results": {"notes": ["The remaining notes are on the crystal's structure and ground state.", "Another structure of this formula, one from Alexandria in space group Fmmm, lies 14 meV per atom below the crystal."]}, "run_times": {"this_property": ["Our DFT code, r²SCAN single point with Bader charges (6 atoms, 10×10×10 k-mesh): 43 s on 4 vCPUs (AMD EPYC)."]}}